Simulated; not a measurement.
{"formula": "TiRuPtCu", "space_group": "Pmmm", "property": "plasma frequency and Fermi velocity", "method": {"name": "r²SCAN", "program": "The DFT code and BoltzTraP2 26.3.1", "known_error": "In our tests on 28 metals, its plasma frequencies missed the measured ones by 13% in the median and were mostly too high, most of all in the magnets Fe and FeSn, at 1.7 and 2.6 times the measured."}, "notes": ["BoltzTraP2 interpolated the bands from 588 irreducible k-points. The sums over the Fermi surface are at 300 K, without spin–orbit coupling. The plasma frequency is Drude's, unscreened. All electrons are taken to have one mean free path λ, which isn't calculated. Correlations that make electrons heavier are left out.", "These are the figures of the magnetic order that is given, and can change much with that order.", "The remaining notes are on the crystal's structure and ground state.", "The magnetic orders were compared without spin–orbit coupling, which is strong on Ru, and can change which is lowest."], "caution": "The crystal's structure or ground state is in some doubt; see the notes after the results.", "values": {"plasma_frequency_eV": 4.02, "rms_fermi_velocity_1e5_m_per_s": 3.53, "resistivity_times_mean_free_path_1e-16_ohm_m2": 12.2, "lowest_plasma_frequency_eV": 3.17, "highest_plasma_frequency_eV": 4.84, "resistivity_times_mean_free_path_along_best_axis_1e-16_ohm_m2": 8.55, "resistivity_times_mean_free_path_along_worst_axis_1e-16_ohm_m2": 18.6, "spin_polarisation_of_current_percent": -18}, "structure": {"cell": {"a": 3.51, "b": 3.868, "c": 4.065}, "sites": [["Ti", "1a", 0, 0, 0], ["Ru", "1f", 0.5, 0.5, 0], ["Pt", "1d", 0.5, 0, 0.5], ["Cu", "1g", 0, 0.5, 0.5]], "relaxed_in": "r²SCAN", "starting_structure": "a calculated one from the Alexandria database"}, "ground_state": {"method": "r²SCAN", "program": "dft", "energy_above_hull_meV_per_atom": 94, "magnetic_order": "ferromagnetic"}, "notes_on_the_results": {"notes": ["The plasma frequency is 4.84 eV along c, 3.87 along b and 3.17 along a, with a root mean square of 4.02.", "The resistivity times λ is 8.55 × 10⁻¹⁶ Ω m² along c, 13.1 along b and 18.6 along a, with a harmonic mean of 12.2.", "The mean plasma frequency is 2.58 eV for the majority spin and 3.09 eV for the minority spin, which add in squares. In these sums the two spins have 0.18 and 0.50 states per eV and atom, with root-mean-square velocities of 4.37 and 3.17 × 10⁵ m/s. With one relaxation time, the current's spin polarisation is 18%, in favour of the minority spin.", "The remaining notes are on the crystal's structure and ground state.", "DFT often gives a metal weak moments that the real one lacks, so this one's may not be real."]}, "run_times": {"this_property": ["r²SCAN single point with band energies, 3 runs (4 atoms, 3,744 k-points, spin-polarised): from 9 s (bands at 225 k-points) to 26 s (bands at 588 k-points) on 16 vCPUs, summing to 57 s.", "BoltzTraP2, band interpolation and Boltzmann transport, 2 runs (4 atoms, 12 bands): 16 s (225 irreducible k-points) and 16 s (588 irreducible k-points) on 4 vCPUs (AMD EPYC).", "Together these used 17 vCPU-minutes."]}}